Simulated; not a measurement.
{"title": "Selective deposition: binding and first reactions of Mo(NtBu)₂(NMe₂)₂ [bis(tert-butylimido)bis(dimethylamido)molybdenum] on bare Co(0001)", "notation": "A star marks what is bound to the surface. NtBu is tert-butylimido and NMe₂ is dimethylamido.", "series": [{"series": "Selective deposition: Mo(NtBu)₂(NMe₂)₂ [bis(tert-butylimido)bis(dimethylamido)molybdenum] on each surface", "what_changes": "the surface"}, {"series": "Selective deposition: each precursor on bare Co(0001)", "what_changes": "the precursor"}], "method": {"slab": "The slab was cut from the bulk crystal, with 4 atomic layers. The lowest 2 are held at the bulk's places. Its pattern was then repeated in a wider cell. For this record DFT relaxed all but the 56 held atoms of the slab's 112 (Co₁₁₂), in a periodic cell of 13.03 by 13.03 Å at 120° (1.47 nm²) that is 27.5 Å high.", "dft": "Plane-wave PAW DFT in our DFT code, with a cutoff of 510 eV (around which the plane waves fade out), a 3×3 mesh of k-points shifted from Γ by 0.5 and 0.5 of a step, Gaussian smearing of 0.2 eV and a dipole correction. Each gas is one molecule in a box, at the same cutoff. Structures were converged on r²SCAN+rVV10's own forces, to 0.03 eV/Å unless a doubt says otherwise, by our optimiser, in which a learned potential only chooses the next point. Each energy is then a single point with a search for lower electronic states, magnetic ones included. That search keeps the slab's magnetic order.", "search_for_poses": "Poses of the whole molecule were proposed by the learned potential PET-MAD-S 1.6.0, the learned potential PET-OMat-S 1.0.0 and another learned potential, from 320 starts and by brief heating. DFT relaxed 6 of the lowest. The bound state is the lowest that stayed whole, of those and of the reactions' own starts, and a lower one may exist.", "search_for_reactions": "The sorts of reaction were chosen by rule, from the molecule's groups and the face's sites. Each was searched with the potential PET-OMat (PET-OMat-S 1.0, learned from PBE with spin), with D3(BJ) added, from many docked starts at a few sites of each kind and from the lowest poses, by climbing from half-made bonds and by driving them. DFT followed the likeliest paths of the likeliest sorts, going by their tops and by how firmly their products are held. A product is its own path's, where one was joined, and a lower one may lie at another site. A saddle has a negative curvature in DFT, and was followed down on both sides. No barrier was searched for between the gas, the bound state and a path's own start. A lower path, or another reaction altogether, may exist.", "states": "All of these are r²SCAN+rVV10's, unless a key names another method. An atom's number is its place in the cell, and a bonded neighbour is any atom within about 1.3 times the sum of the covalent radii, which at a saddle can be a mere contact. Energies count from the surface before the step, with any arriving gas far away. An imaginary wavenumber is from DFT's curvature along a direction that the optimiser's model gave, so its size is a lower limit. Atoms' moments are Hirshfeld's. Where a molecule has no bound empty level, its LUMO is a state of its box. A d band's centre is taken from 10 eV below the Fermi level to 5 eV above. The dipole is the whole cell's, and is positive where its positive end is on top. Lists of vibrations hold the other atoms still, and so can give a smaller imaginary one. Positions are those of the molecule and the atoms that hold it, with the vacuum along +z."}, "known_errors": ["This method's transition states missed our check against measurements: r²SCAN+rVV10 put 18 of 19, mostly of small molecules on silicon and metals, lower against the gas than experiments do, and was off by 0.38 eV on average (76% of their mean size, or 3.7 decades in a rate at 250 °C), and rev-vdW-DF2 by 0.30 eV (59%). A second check judged r²SCAN+rVV10's mean errors by pass marks that we fixed beforehand. Its measurements are mostly of small molecules, and its desorptions mostly of weakly bound ones, near 200 K. The 55 free-energy barriers to desorption from metals were 22% off, mostly too high, which passes, but is no better than guessing one value for all (rev-vdW-DF2 was 30% off, mostly too low, and misses). Without Au and Ag r²SCAN+rVV10's error is 32%, which would miss. The 31 on bare oxides and graphite were 18% off, which passes (rev-vdW-DF2 was 29% off, and misses). The 20 prefactors of desorption were 1.5 decades off, mostly too high, which only just passes, but is no better than guessing one value for all. The 16 free-energy barriers to a first reaction on metals were 26% off, mostly too low, which misses (rev-vdW-DF2 was 26% off, mostly too low, and misses). The 14 free-energy barriers to a layer's decomposition on metals were 51% off, mostly too high, which misses, and is no better than guessing one value for all (rev-vdW-DF2 was 50% off, and misses). The worst was four times too high, in a perfect layer that left its fragments no free site, and 3 more layers gave no value. The 10 chances that a precursor reacts at a collision were 4.2 decades off, too high in 8, which misses, and is no better than guessing one value for all (rev-vdW-DF2 was 4.0 decades off, too high in 8, and misses). About half of those references are our estimates from the dose that saturates a face, whereas the calculation is for its best site. The 12 chances that H₂ or CH₄ reacts at a collision with a metal were 1.6 decades off, too high in 12, which passes (rev-vdW-DF2 was 1.0 decades off, too high in 10, and passes). The 43 full layers' densities were 27% off, which misses. On metals the outcome was right for 42 of 43 molecules that react on heating, and 18 of 27 that leave whole, which misses. Another 5 of its slowest cases hadn't ended. No rate was checked for a precursor of Mo, Ru or Hf, on a native oxide, or for any precursor on a layer.", "In r²SCAN+rVV10, 39 bound states moved by 0.02 eV on average (1% of the binding), and by 0.2 eV at most. The tops of 34 fastest reactions moved by 0.11 eV (11% of the barrier): four were lower by 0.1 to 0.5 eV, and three were higher, the worst by 0.8 and 1.2 eV. Once a slower reaction's top fell by 0.5 eV, which made it the fastest. Both searches share their potentials and their rules for sites, so they can miss the same path.", "Four cases with cobalt's spin, three of them on its oxide, were repeated in VASP as r²SCAN+rVV10 single points. Of their 14 energies, 12 agree within 0.03 eV (by 1% of their mean size, on average). The other two are 0.4 and 1.1 eV higher in VASP (32% and 24%), which kept another spin in the first, and probably another electronic state in the second. Two repeats on the metal didn't finish.", "Outside the rates, energies are electronic ones, extrapolated to no smearing, with no zero-point, thermal or entropy terms and no spin–orbit coupling. They hold for this slab and coverage, and the slab's size wasn't varied for this case.", "The face is one ideal slab, without steps, defects or impurities other than any that its description names, and it carries one such molecule in each cell.", "These are calculated steps on ideal slabs, and no forecast of whether or where a film grows, even where the methods agree. A rule that we built on such steps called 22 of 50 published cases of selective deposition rightly (44%), where always saying “no selectivity” gets 25."], "binding": {"value": {"quantity": "adsorption energy, which is negative where it binds. With its sign turned it's the barrier to desorption, if none lies in the way of adsorption", "eV": {"r²SCAN+rVV10": -2.84, "optB88-vdW": -2.33, "rev-vdW-DF2": -2.19, "RPBE": 1.22}}, "relaxed_poses_above_the_lowest_in_r²SCAN+rVV10_eV": "0.00, 0.03, 0.03, 0.29, 0.48, 0.50. These are the relaxations' own energies, before any search for a lower magnetic state.", "held_by": "3 bonds between its N and the face's Co and 3 bonds between its Mo and the face's Co", "shortest_distances_Å": {"its N to the face's Co": 1.96, "its Mo to the face's Co": 2.75}, "its_most_stretched_bond": "Mo–N, by 5%", "states": {"the surface alone": {"bonded_neighbours_Å": {"Co85": "9 Co at 2.39 to 2.46", "Co97": "9 Co at 2.39 to 2.46"}, "bader_charges_e": {"Co85": -0.02, "Co97": -0.02}, "moments_muB": {"cell": 200.28, "Co85": 1.8, "Co97": 1.8}, "work_function_eV": 5.1, "d_band_centres_from_the_fermi_level_eV": {"Co85": -1.72, "Co97": -1.72}, "cell's_moment_by_method_muB": {"r²SCAN+rVV10": 200.3, "rev-vdW-DF2": 186.0, "optB88-vdW": 185.2, "RPBE": 188.1}, "dipole_e_Å": 0.04}, "the free molecule": {"bonded_neighbours_Å": {"Mo113": "N118 1.76, N132 1.76, N143 1.97, N152 1.97", "N118": "C115 1.44, Mo113 1.76", "N152": "C153 1.45, C151 1.45, Mo113 1.97"}, "bader_charges_e": {"Mo113": 2.28, "N118": -1.16, "N152": -1.19}, "homo_lumo_gap_eV": {"r²SCAN+rVV10": 3.37}}, "the bound molecule": {"bonded_neighbours_Å": {"Co85": "N152 2.06, 9 Co at 2.45 to 2.63, Mo113 2.79", "Co97": "N118 1.96, 9 Co at 2.45 to 2.75, Mo113 2.75", "Mo113": "N132 1.77, N118 1.85, N143 2.06, N152 2.06, Co97 2.75, Co85 2.79, Co92 2.79", "N118": "C115 1.48, Mo113 1.85, Co97 1.96", "N152": "C153 1.47, C151 1.47, Co85 2.06, Mo113 2.06"}, "bader_charges_e": {"Co85": 0.08, "Co97": 0.17, "Mo113": 2.02, "N118": -1.14, "N152": -1.15, "sum over the atoms from the gas": -0.3}, "moments_muB": {"cell": 200.52, "Co85": 1.69, "Co97": 1.77, "Mo113": -0.16, "N118": 0.02, "N152": 0.02}, "work_function_eV": 3.3, "dipole_e_Å": 1.51}}, "vibrations": {"method": "r²SCAN+rVV10, harmonic, with imaginary wavenumbers written as negative", "moving_atoms": "C12H30MoN4", "zero_point_energy_less_the_reactants_eV": 0.03, "wavenumbers_per_cm": [3133, 3129, 3123, 3112, 3108, 3107, 3099, 3098, 3097, 3095, 3074, 3070, 3060, 3052, 3050, 3044, 3032, 3029, 3024, 3021, 3002, 2999, 2990, 2988, 2933, 2919, 2918, 2877, 2876, 2849, 1507, 1494, 1491, 1485, 1483, 1480, 1476, 1475, 1474, 1472, 1468, 1464, 1463, 1456, 1449, 1444, 1440, 1437, 1433, 1431, 1429, 1427, 1409, 1406, 1404, 1397, 1374, 1371, 1369, 1348, 1230, 1225, 1223, 1220, 1217, 1216, 1213, 1173, 1142, 1137, 1132, 1127, 1127, 1084, 1080, 1039, 1036, 1035, 1030, 1029, 1022, 995, 948, 938, 924, 914, 914, 912, 911, 908, 809, 803, 626, 572, 569, 547, 535, 518, 496, 491, 478, 463, 394, 387, 379, 366, 341, 337, 334, 328, 312, 301, 296, 294, 289, 282, 272, 266, 250, 241, 233, 221, 213, 211, 197, 195, 190, 187, 184, 181, 139, 117, 110, 92, 82, 77, 54, 47, 41, 35, 34]}, "positions_Å": "Co85 -4.17 8.27 12.25; Co92 -6.12 9.95 12.25; Co97 -3.65 10.84 12.49; Mo113 -4.75 9.55 14.66; C114 -1.35 11.58 15.25; C115 -2.84 11.88 15.35; C116 -3.12 13.33 14.96; C117 -3.29 11.70 16.80; N118 -3.58 10.97 14.45; H119 -0.97 11.72 14.23; H120 -1.13 10.56 15.55; H121 -0.78 12.26 15.89; H122 -4.19 13.55 14.94; H123 -2.63 14.01 15.67; H124 -2.68 13.57 13.98; H125 -3.11 10.69 17.14; H126 -4.35 11.92 16.90; H127 -2.73 12.39 17.43; C128 -5.95 9.93 18.49; C129 -5.37 8.75 17.70; C130 -4.10 8.24 18.40; C131 -6.40 7.61 17.67; N132 -5.04 9.19 16.36; H133 -5.22 10.74 18.58; H134 -6.84 10.32 18.00; H135 -6.22 9.60 19.50; H136 -3.69 7.38 17.88; H137 -3.33 9.02 18.43; H138 -4.33 7.94 19.42; H139 -7.34 7.94 17.22; H140 -6.62 7.29 18.69; H141 -6.03 6.76 17.12; C142 -6.88 11.57 14.77; N143 -6.65 10.22 14.23; C144 -7.71 9.35 14.75; H145 -6.84 11.55 15.87; H146 -6.13 12.28 14.41; H147 -7.87 11.94 14.47; H148 -7.81 9.50 15.84; H149 -7.49 8.30 14.55; H150 -8.68 9.60 14.28; C151 -2.42 7.78 14.76; N152 -3.79 7.78 14.21; C153 -4.48 6.60 14.74; H154 -1.85 8.63 14.38; H155 -1.90 6.86 14.46; H156 -2.45 7.83 15.85; H157 -5.55 6.64 14.54; H158 -4.32 6.52 15.82; H159 -4.08 5.68 14.27"}, "reactions": [{"sort": "scission of its Mo–NtBu bond", "equation": "Mo(NtBu)₂(NMe₂)₂ → Mo(NtBu)(NMe₂)₂* + NtBu*", "reacting_bonds": {"where_the_path's_search_began": "with only the ligand brought to a Co atom bonded to nine Co", "bonds_to_break": ["Mo113–N132"], "pairs_that_the_search_drew_together": ["N132–Co85"]}, "outcome": "One saddle was found on the path. The product has a lower form, which a learned potential found and DFT relaxed, and the way to it wasn't calculated. The reaction energy is that form's.", "values": [{"quantity": "barrier, from the bound molecule to the highest saddle", "eV": {"r²SCAN+rVV10": 0.18, "optB88-vdW": 0.13, "rev-vdW-DF2": 0.11, "RPBE": 0.8}, "agreement": "The slab's 3 methods with dispersion span 0.07 eV, or 39% of r²SCAN+rVV10's value."}, {"quantity": "energy of the highest saddle, from the reactants apart", "eV": {"r²SCAN+rVV10": -2.66, "optB88-vdW": -2.2, "rev-vdW-DF2": -2.08, "RPBE": 2.02}}, {"quantity": "reaction energy with all the products on the surface, from the reactants apart", "eV": {"r²SCAN+rVV10": -3.91, "optB88-vdW": -3.48, "rev-vdW-DF2": -3.33, "RPBE": 0.43}}], "states": [{"state": "the path's start", "is": "a minimum", "energy_eV": -2.85, "lengths_Å": {"Mo113–N132": 2.12, "N132–Co85": 2.07}, "bonded_neighbours_Å": {"Co85": "N132 2.07, 9 Co at 2.39 to 2.60, Mo113 2.92", "Mo113": "N118 1.86, N152 1.99, N132 2.12, N143 2.29, Co109 2.32, Co87 2.69, Co86 2.87, Co85 2.92", "N132": "C129 1.51, Co105 1.98, Co85 2.07, Mo113 2.12"}, "bader_charges_e": {"Co85": 0.23, "Mo113": 1.74, "N132": -1.19, "sum over the atoms from the gas": -0.82}, "moments_muB": {"cell": 200.14, "Co85": 1.84, "Mo113": -0.45, "N132": 0.08}, "work_function_eV": 3.56, "dipole_e_Å": 1.3, "other_bonds_since_the_reactants": "Co85–Mo113, Co86–Mo113, Co86–N143, Co87–Mo113, Co87–N118, Co105–N132 and Co109–Mo113 formed"}, {"state": "the saddle", "is": "a saddle", "energy_eV": -2.66, "lengths_Å": {"Mo113–N132": 2.73, "N132–Co85": 1.95}, "imaginary_wavenumber_per_cm": 97, "bonded_neighbours_Å": {"Co85": "N132 1.95, 9 Co at 2.46 to 2.57, Mo113 3.12", "Mo113": "N118 1.84, N152 1.97, N143 2.12, Co109 2.34, Co87 2.67, Co86 2.75, Co85 3.12", "N132": "C129 1.50, Co105 1.91, Co85 1.95"}, "bader_charges_e": {"Co85": 0.26, "Mo113": 1.64, "N132": -1.18, "sum over the atoms from the gas": -0.83}, "moments_muB": {"cell": 200.19, "Co85": 1.85, "Mo113": -0.36, "N132": 0.18}, "work_function_eV": 3.42, "dipole_e_Å": 1.41, "other_bonds_since_the_reactants": "Co86–Mo113, Co86–N143, Co87–Mo113, Co87–N118, Co105–N132 and Co109–Mo113 formed"}, {"state": "the path's end", "is": "a minimum", "energy_eV": -3.31, "lengths_Å": {"Mo113–N132": 4.08, "N132–Co85": 2.0}, "bonded_neighbours_Å": {"Co85": "N132 2.00, 9 Co at 2.47 to 2.55", "Mo113": "N118 1.85, N152 1.96, N143 2.04, Co109 2.45, Co86 2.52, Co87 2.62", "N132": "C129 1.48, Co92 1.84, Co105 1.90, Co85 2.00"}, "bader_charges_e": {"Co85": 0.24, "Mo113": 1.53, "N132": -1.15, "sum over the atoms from the gas": -0.88}, "moments_muB": {"cell": 200.07, "Co85": 1.85, "Mo113": -0.26, "N132": 0.09}, "work_function_eV": 3.29, "dipole_e_Å": 1.52, "other_bonds_since_the_reactants": "Co86–Mo113, Co86–N143, Co87–Mo113, Co87–N118, Co92–N132, Co105–N132 and Co109–Mo113 formed"}, {"state": "the settled product", "bonded_neighbours_Å": {"Co85": "9 Co at 2.35 to 2.49", "Mo113": "N118 1.84, N152 1.97, N143 2.04, Co109 2.37, Co86 2.58, Co87 2.63", "N132": "C129 1.47, Co101 1.87, Co92 1.88, Co105 1.93"}, "bader_charges_e": {"Co85": 0.04, "Mo113": 1.55, "N132": -1.16}, "moments_muB": {"cell": 200.62, "Co85": 1.9, "Mo113": -0.22, "N132": 0.16}, "work_function_eV": 3.32, "dipole_e_Å": 1.49}], "vibrations_at_its_top": {"method": "r²SCAN+rVV10, harmonic, with imaginary wavenumbers written as negative", "moving_atoms": "C12H30MoN4", "zero_point_energy_less_the_reactants_eV": -0.02, "wavenumbers_per_cm": [3178, 3139, 3129, 3126, 3122, 3112, 3106, 3105, 3094, 3085, 3069, 3056, 3046, 3038, 3033, 3030, 3026, 3021, 2999, 2990, 2986, 2973, 2945, 2934, 2929, 2926, 2911, 2885, 2874, 2806, 1500, 1497, 1495, 1489, 1484, 1482, 1476, 1473, 1472, 1469, 1464, 1456, 1454, 1453, 1451, 1448, 1443, 1437, 1436, 1432, 1425, 1420, 1412, 1405, 1397, 1388, 1371, 1359, 1354, 1352, 1255, 1224, 1220, 1214, 1209, 1203, 1172, 1155, 1154, 1138, 1133, 1128, 1085, 1084, 1054, 1036, 1028, 1026, 1018, 1014, 996, 953, 941, 933, 931, 917, 908, 907, 906, 883, 802, 773, 597, 545, 537, 522, 514, 510, 497, 461, 427, 405, 398, 385, 380, 360, 350, 345, 334, 333, 319, 315, 306, 294, 286, 282, 276, 264, 255, 237, 234, 224, 219, 212, 202, 190, 172, 162, 161, 145, 136, 130, 126, 113, 101, 90, 69, 63, 53, 45, -134]}, "positions_Å": {"the saddle": "Co85 -4.22 8.37 12.21; Co86 -2.82 4.26 12.23; Co87 -2.26 6.80 12.25; Co105 -6.51 7.47 12.19; Co109 -4.67 5.86 11.91; Mo113 -3.94 5.91 14.13; C114 -1.82 9.08 15.21; C115 -1.55 7.57 15.23; C116 -1.87 7.01 16.62; C117 -0.06 7.36 14.97; N118 -2.40 6.92 14.21; H119 -2.87 9.30 15.36; H120 -1.51 9.51 14.25; H121 -1.23 9.57 15.99; H122 -1.60 5.96 16.69; H123 -1.29 7.56 17.38; H124 -2.93 7.12 16.87; H125 0.26 7.89 14.05; H126 0.22 6.31 14.88; H127 0.52 7.81 15.78; C128 -5.63 10.34 14.79; C129 -6.01 8.86 14.85; C130 -5.42 8.32 16.17; C131 -7.53 8.76 14.98; N132 -5.49 8.12 13.66; H133 -4.55 10.49 14.69; H134 -6.13 10.84 13.93; H135 -5.99 10.87 15.68; H136 -5.85 7.35 16.42; H137 -4.34 8.21 16.09; H138 -5.64 9.01 16.98; H139 -8.03 9.34 14.19; H140 -7.87 9.17 15.93; H141 -7.87 7.72 14.91; C142 -3.67 2.90 14.72; N143 -2.91 4.07 14.27; C144 -1.58 3.96 14.87; H145 -3.65 2.82 15.82; H146 -4.71 2.93 14.39; H147 -3.21 1.97 14.33; H148 -1.64 3.97 15.97; H149 -0.94 4.78 14.55; H150 -1.11 3.01 14.58; C151 -4.84 4.95 16.81; N152 -5.25 5.32 15.47; C153 -6.68 5.12 15.30; H154 -5.24 3.96 17.08; H155 -5.22 5.66 17.56; H156 -3.76 4.92 16.90; H157 -7.03 5.56 14.37; H158 -7.24 5.59 16.13; H159 -6.93 4.05 15.29", "the settled product": "Co85 -4.17 8.33 11.97; Co86 -2.78 4.21 12.24; Co87 -2.28 6.79 12.33; Co92 -6.04 9.96 12.13; Co101 -8.40 9.13 12.08; Co105 -6.51 7.53 12.21; Co109 -4.66 5.89 12.02; Mo113 -3.74 5.62 14.19; C114 -1.99 9.21 15.00; C115 -1.76 7.74 15.30; C116 -2.33 7.41 16.68; C117 -0.25 7.46 15.30; N118 -2.43 6.91 14.29; H119 -3.05 9.44 14.87; H120 -1.45 9.52 14.09; H121 -1.59 9.83 15.81; H122 -2.11 6.37 16.95; H123 -1.88 8.05 17.43; H124 -3.41 7.56 16.70; H125 0.19 7.67 14.32; H126 -0.03 6.43 15.56; H127 0.24 8.11 16.03; C128 -7.52 10.61 15.14; C129 -7.24 9.14 14.82; C130 -5.96 8.70 15.53; C131 -8.43 8.29 15.28; N132 -7.06 8.97 13.36; H133 -6.68 11.23 14.82; H134 -8.42 10.94 14.61; H135 -7.67 10.74 16.21; H136 -5.73 7.66 15.31; H137 -5.12 9.32 15.18; H138 -6.06 8.82 16.61; H139 -9.35 8.66 14.84; H140 -8.52 8.32 16.37; H141 -8.30 7.25 14.97; C142 -3.37 2.71 14.81; N143 -2.66 3.89 14.28; C144 -1.32 3.91 14.87; H145 -3.34 2.71 15.91; H146 -4.41 2.70 14.49; H147 -2.89 1.79 14.46; H148 -1.38 4.03 15.96; H149 -0.72 4.72 14.45; H150 -0.81 2.96 14.66; C151 -4.76 5.00 16.86; N152 -5.16 5.24 15.48; C153 -6.59 5.01 15.34; H154 -5.15 5.77 17.53; H155 -3.67 4.99 16.96; H156 -5.13 4.03 17.20; H157 -6.95 5.39 14.38; H158 -7.14 5.51 16.15; H159 -6.82 3.94 15.39"}}, {"sort": "scission of its Mo–NMe₂ bond", "equation": "Mo(NtBu)₂(NMe₂)₂ → Mo(NtBu)₂(NMe₂)* + NMe₂*", "outcome": "DFT joined no sound path from the reactants to the product. Nor did it find a saddle near the proposed top.", "values": [{"quantity": "barrier, from the bound molecule to the constrained top", "eV": {"r²SCAN+rVV10": 0.22, "optB88-vdW": 0.15, "rev-vdW-DF2": 0.12, "RPBE": 0.35}, "agreement": "The slab's 3 methods with dispersion span 0.10 eV, or 45% of r²SCAN+rVV10's value."}, {"quantity": "energy of the constrained top, from the reactants apart", "eV": {"r²SCAN+rVV10": -2.61, "optB88-vdW": -2.18, "rev-vdW-DF2": -2.07, "RPBE": 1.57}}, {"quantity": "reaction energy with all the products on the surface, from the reactants apart", "eV": {"r²SCAN+rVV10": -3.67, "optB88-vdW": -3.21, "rev-vdW-DF2": -3.06, "RPBE": 0.32}}], "states": [{"state": "the constrained top", "lengths_Å": {"Mo113–N152": 2.6, "N152–Co98": 2.12}, "bonded_neighbours_Å": {"Co98": "N152 2.12, 9 Co at 2.40 to 2.63, Mo113 2.50", "Mo113": "N132 1.77, N118 1.84, N143 2.05, N152 2.60, Co98 2.50, Co102 2.66, Co97 2.74", "N152": "C153 1.47, C151 1.48, Co94 2.06, Co98 2.12, Mo113 2.60"}, "bader_charges_e": {"Co98": 0.0, "Mo113": 1.86, "N152": -1.14}, "moments_muB": {"cell": 199.95, "Co98": 1.6, "Mo113": -0.33, "N152": 0.03}, "work_function_eV": 3.48, "dipole_e_Å": 1.36}, {"state": "the surface after the step", "is": "a minimum", "energy_eV": -3.67, "lengths_Å": {"Mo113–N152": 5.98, "N152–Co85": 2.01}, "bonded_neighbours_Å": {"Co85": "N152 2.01, 9 Co at 2.45 to 2.53", "Mo113": "N132 1.76, N118 1.86, N143 2.05, Co101 2.41, Co112 2.64, Co110 2.68", "N152": "C153 1.46, C151 1.47, Co87 2.00, Co85 2.01"}, "bader_charges_e": {"Co85": 0.19, "Mo113": 1.74, "N152": -1.11, "sum over the atoms from the gas": -0.63}, "moments_muB": {"cell": 200.36, "Co85": 1.79, "Mo113": -0.26, "N152": 0.07}, "work_function_eV": 3.64, "cell's_moment_by_method_muB": {"r²SCAN+rVV10": 200.4, "rev-vdW-DF2": 184.5, "optB88-vdW": 183.6, "RPBE": 186.9}, "dipole_e_Å": 1.23, "other_bonds_since_the_reactants": "Co87–N152, Co101–Mo113, Co110–Mo113, Co110–N143, Co112–Mo113 and Co112–N118 formed"}]}, {"sort": "scission of one of its C–H bonds", "equation": "Mo(NtBu)₂(NMe₂)₂ → C₁₂H₂₉MoN₄* + H*, by C–H scission", "reacting_bonds": {"where_the_path's_search_began": "at a C bonded to three H and one N, over one Co atom", "bonds_to_break": ["C153–H159"], "pairs_that_the_search_drew_together": ["H159–Co109", "C153–Co109"]}, "outcome": "One saddle was found on the path.", "values": [{"quantity": "barrier, from the bound molecule to the highest saddle", "eV": {"r²SCAN+rVV10": 0.69, "optB88-vdW": 0.65, "rev-vdW-DF2": 0.55, "RPBE": 0.71}, "agreement": "The slab's 3 methods with dispersion span 0.14 eV, or 20% of r²SCAN+rVV10's value."}, {"quantity": "energy of the highest saddle, from the reactants apart", "eV": {"r²SCAN+rVV10": -2.15, "optB88-vdW": -1.69, "rev-vdW-DF2": -1.64, "RPBE": 1.94}}, {"quantity": "reaction energy with all the products on the surface, from the reactants apart", "eV": {"r²SCAN+rVV10": -2.93, "optB88-vdW": -2.3, "rev-vdW-DF2": -2.27, "RPBE": 1.36}}], "states": [{"state": "the saddle", "is": "a saddle", "energy_eV": -2.15, "lengths_Å": {"C153–H159": 1.57, "H159–Co109": 1.56, "C153–Co109": 2.14}, "imaginary_wavenumber_per_cm": 1017, "bonded_neighbours_Å": {"Co109": "H159 1.56, C153 2.14, 9 Co at 2.45 to 2.55", "C153": "H157 1.09, H158 1.10, N152 1.44, Co109 2.14", "H159": "Co109 1.56"}, "bader_charges_e": {"Co109": 0.07, "C153": 0.21, "H159": -0.11, "sum over the atoms from the gas": -0.5}, "moments_muB": {"cell": 200.16, "Co109": 1.4, "C153": -0.06, "H159": -0.02}, "work_function_eV": 3.31, "dipole_e_Å": 1.5, "other_bonds_since_the_reactants": "Co85–Mo113, Co85–N152, Co92–Mo113, Co92–N143, Co97–Mo113 and Co97–N118 formed"}, {"state": "the path's end", "is": "a minimum", "energy_eV": -2.93, "lengths_Å": {"C153–H159": 2.71, "H159–Co109": 1.77, "C153–Co109": 2.05}, "bonded_neighbours_Å": {"Co109": "H159 1.77, C153 2.05, 9 Co at 2.41 to 2.55", "C153": "H158 1.10, H157 1.12, N152 1.45, Co109 2.05, Co105 2.26", "H159": "Co86 1.72, Co108 1.74, Co109 1.77"}, "bader_charges_e": {"Co109": 0.19, "C153": 0.05, "H159": -0.36, "sum over the atoms from the gas": -0.93}, "moments_muB": {"cell": 200.63, "Co109": 1.58, "C153": -0.02, "H159": 0.0}, "work_function_eV": 3.36, "dipole_e_Å": 1.46, "other_bonds_since_the_reactants": "Co85–Mo113, Co85–N152, Co86–H159, Co92–Mo113, Co92–N143, Co97–Mo113, Co97–N118, Co105–C153 and 1 more formed"}]}], "rates": {"about": "Rates are by transition-state theory, from each named method's energies on r²SCAN+rVV10's structures, with a value for each temperature. The spread is the range of the methods' logarithms. rev-vdW-DF2 and optB88-vdW are close kin, so their agreement shows little. Gases are ideal, with their translation, rigid rotation, symmetry number and spin. Calculated vibrations are r²SCAN+rVV10's harmonic ones, of the whole molecule and of the surface's light atoms that it engages. A small imaginary one counts as real, and any under 50 cm⁻¹ is raised to that. Estimated vibrations come from a rule of ours, which turns a gas's rigid motions into soft vibrations and is fitted to calculated ones, so their prefactors are only typical ones. On 919 calculated states, most of them outside that fit, it misses the free energy's thermal part by 12% on average (about 13-fold in a rate at 280 °C), and by far more with bulky ligands, so it's shifted to match a like calculated state where there is one. Every site is taken to cover 0.2 nm², to match the calculated one, to ignore its neighbours and to trap each molecule that strikes it while it's empty. Desorption follows from that by detailed balance. “At once” marks a constant over kT/h, about 10¹³ s⁻¹, where this theory fails and no spread is given. A reaction's rate is how fast an unreacted site is converted for good, if that were its only reaction. A product can fall back until its by-product leaves, or until a further step uses it up, which is assumed to take a second. Only the time that a site spends unreacted is counted, so a rate can exceed that step's. An H atom that splits off an arriving molecule on a metal is assumed not to return. The rate includes the wait for a molecule, so it can't exceed the collisions, and methods that all reach that limit may still differ on the barrier. Tunnelling, other conformers and a weakly bound molecule's free gliding are left out, so the spread isn't the whole error. These are single steps on an ideal face, and not rates of growth.", "celsius": [150, 250, 350, 450], "gas_pressure_Pa": 10, "log10_collisions_with_a_site_per_second": [4.2, 4.1, 4.1, 4.0], "the_whole_molecule": {"vibrations": "calculated", "entropy_of_adsorption_J_per_mol_K_at_250_C_and_1_bar": -293, "desorption": {"log10_prefactor_per_second_at_250_C": 23.2, "arrhenius_activation_energy_eV_at_250_C": {"r²SCAN+rVV10": 2.8, "rev-vdW-DF2": 2.15, "optB88-vdW": 2.29}, "log10_rate_constant_per_second": {"r²SCAN+rVV10": [-10.2, -3.8, 0.5, 3.6], "rev-vdW-DF2": [-2.5, 2.5, 5.8, 8.1], "optB88-vdW": [-4.2, 1.1, 4.6, 7.1], "spread": [7.7, 6.3, 5.3, 4.5]}}, "log10_share_of_sites_taken_if_it_did_not_react": {"r²SCAN+rVV10": [0.0, 0.0, 0.0, -0.1], "rev-vdW-DF2": [0.0, 0.0, -1.7, -4.1], "optB88-vdW": [0.0, 0.0, -0.6, -3.1], "spread": [0.0, 0.0, 1.7, 4.0]}}, "reactions": [{"equation": "Mo(NtBu)₂(NMe₂)₂ → Mo(NtBu)(NMe₂)₂* + NtBu*", "vibrations": "calculated", "over_its_transition_state_from_the_bound_molecule": {"log10_prefactor_per_second_at_250_C": 12.1, "arrhenius_activation_energy_eV_at_250_C": {"r²SCAN+rVV10": 0.14, "rev-vdW-DF2": 0.07, "optB88-vdW": 0.09}, "log10_rate_constant_per_second": {"r²SCAN+rVV10": [10.4, 10.7, 10.9, 11.1], "rev-vdW-DF2": [11.3, 11.4, 11.5, 11.6], "optB88-vdW": [11.0, 11.2, 11.3, 11.4], "spread": [0.9, 0.7, 0.6, 0.5]}}, "log10_reverse_rate_constant_per_second": {"r²SCAN+rVV10": [-3.3, -0.5, 1.4, 2.8], "rev-vdW-DF2": [-3.2, -0.4, 1.5, 2.9], "optB88-vdW": [-3.5, -0.7, 1.3, 2.7], "spread": [0.3, 0.3, 0.2, 0.2]}, "log10_chance_that_a_colliding_molecule_reacts_before_it_leaves": {"r²SCAN+rVV10": [0.0, 0.0, 0.0, 0.0], "rev-vdW-DF2": [0.0, 0.0, 0.0, -0.1], "optB88-vdW": [0.0, 0.0, 0.0, 0.0], "spread": [0.0, 0.0, 0.0, 0.1]}, "log10_rate_per_site_per_second_if_it_were_the_only_reaction": {"r²SCAN+rVV10": [4.2, 4.1, 4.1, 4.0], "rev-vdW-DF2": [4.2, 4.1, 4.1, 3.9], "optB88-vdW": [4.2, 4.1, 4.1, 4.0], "spread": [0.0, 0.0, 0.0, 0.1]}}, {"equation": "Mo(NtBu)₂(NMe₂)₂ → Mo(NtBu)₂(NMe₂)* + NMe₂*", "note": "A constrained structure stands in for its transition state, so its rate is rough.", "vibrations": "calculated and estimated", "over_its_transition_state_from_the_bound_molecule": {"log10_prefactor_per_second_at_250_C": 12.1, "log10_rate_constant_per_second": {"r²SCAN+rVV10": [9.9, 10.3, 10.6, 10.8], "rev-vdW-DF2": [11.1, 11.3, 11.4, 11.5], "optB88-vdW": [10.7, 11.0, 11.1, 11.3], "spread": [1.2, 1.0, 0.8, 0.7]}}, "log10_rate_per_site_per_second_if_it_were_the_only_reaction": {"r²SCAN+rVV10": [4.2, 4.1, 4.1, 4.0], "rev-vdW-DF2": [4.2, 4.1, 4.1, 2.7], "optB88-vdW": [4.2, 4.1, 4.1, 3.6], "spread": [0.0, 0.0, 0.0, 1.3]}}, {"equation": "Mo(NtBu)₂(NMe₂)₂ → C₁₂H₂₉MoN₄* + H*, by C–H scission", "note": "By r²SCAN+rVV10 at 150 °C its H could return within a second, so its rate holds only if that H is carried off.", "vibrations": "calculated and estimated", "over_its_transition_state_from_the_bound_molecule": {"log10_prefactor_per_second_at_250_C": 12.1, "log10_rate_constant_per_second": {"r²SCAN+rVV10": [5.0, 6.3, 7.3, 7.9], "rev-vdW-DF2": [6.7, 7.7, 8.4, 8.9], "optB88-vdW": [5.5, 6.7, 7.6, 8.2], "spread": [1.7, 1.4, 1.1, 1.0]}}, "log10_rate_per_site_per_second_if_it_were_the_only_reaction": {"r²SCAN+rVV10": [4.1, 4.1, 4.1, 4.0], "rev-vdW-DF2": [4.2, 4.1, 4.1, 4.0], "optB88-vdW": [4.1, 4.1, 4.1, 4.0], "spread": [0.1, 0.0, 0.0, 0.0]}}]}, "run_times": ["placing of the adsorbate's starts, by geometry alone: 15 s on 4 vCPUs (Intel Xeon).", "relaxations with a learned potential, and not DFT, 2 runs (159 atoms): 2 to 59 s each on one shared H100.", "anneals by molecular dynamics, and relaxations with a learned potential, and not DFT, 4 runs (159 atoms): 39 to 88 s each on one shared H100.", "search for poses with the learned potential PET-MAD-S 1.6.0 and D3 (159 atoms): 1,994 s on 16 vCPUs (AMD EPYC).", "search for poses with the learned potential PET-OMat-S 1.0.0 and D3 (159 atoms): 1,265 s on 16 vCPUs (AMD EPYC).", "r²SCAN+rVV10 relaxation in our DFT code, with the learned potential PET-OMat choosing the steps, 11 runs (112 to 159 atoms): 457 to 6,187 s each on 60 vCPUs (AMD EPYC, Intel Xeon).", "r²SCAN+rVV10 single point in our DFT code, with a search for lower electronic states, 13 runs (112 to 159 atoms): 501 to 1,780 s each on 60 vCPUs (AMD EPYC, Intel Xeon).", "r²SCAN+rVV10 relaxation of a molecule in our DFT code, with the learned potential PET-MAD choosing the steps (47 atoms): 48 s on 16 vCPUs (AMD EPYC).", "r²SCAN+rVV10 single point of a molecule in our DFT code, with a search for lower electronic states (47 atoms): 57 s on 16 vCPUs (AMD EPYC).", "search for the step's paths with the learned potential PET-OMat and D3(BJ), 3 runs (159 atoms): 1,617 to 3,594 s each on 32 vCPUs (AMD EPYC).", "r²SCAN+rVV10 search for saddles and their ends in our DFT code, with the learned potential PET-OMat choosing the steps, 3 runs (159 atoms): 8,185 to 54,358 s each on 60 vCPUs (Intel Xeon).", "rev-vdW-DF2 single point in our DFT code, with a search for lower electronic states, 5 runs (112 to 159 atoms): 175 to 1,123 s each on 60 vCPUs (AMD EPYC, Intel Xeon).", "optB88-vdW single point in our DFT code, with a search for lower electronic states, 5 runs (112 to 159 atoms): 424 to 1,131 s each on 60 vCPUs (AMD EPYC, Intel Xeon).", "RPBE single point in our DFT code, with a search for lower electronic states, 5 runs (112 to 159 atoms): 474 to 1,091 s each on 60 vCPUs (AMD EPYC, Intel Xeon).", "rev-vdW-DF2 single point of a molecule in our DFT code, with a search for lower electronic states (47 atoms): 36 s on 16 vCPUs (AMD EPYC).", "optB88-vdW single point of a molecule in our DFT code, with a search for lower electronic states (47 atoms): 43 s on 16 vCPUs (AMD EPYC).", "RPBE single point of a molecule in our DFT code, with a search for lower electronic states (47 atoms): 25 s on 16 vCPUs (AMD EPYC).", "rev-vdW-DF2 single points on 3 structures in our DFT code, with a search for lower electronic states, 2 runs (159 atoms): 2,416 to 4,865 s each on 60 vCPUs (Intel Xeon).", "optB88-vdW single points on 3 structures in our DFT code, with a search for lower electronic states, 2 runs (159 atoms): 1,349 to 1,394 s each on 60 vCPUs (Intel Xeon).", "RPBE single points on 3 structures in our DFT code, with a search for lower electronic states, 2 runs (159 atoms): 1,442 to 4,238 s each on 60 vCPUs (Intel Xeon).", "search for the lowest product with the learned potential PET-OMat and D3(BJ) (159 atoms): 650 s on 16 vCPUs (AMD EPYC).", "r²SCAN+rVV10 search near a path's top in our DFT code, with the learned potential PET-OMat choosing the steps (159 atoms): 2,409 s on 60 vCPUs (Intel Xeon).", "r²SCAN+rVV10 force constants by finite differences in our DFT code, 30 runs (159 atoms): 3,264 to 12,436 s each on 60 vCPUs (AMD EPYC, Intel Xeon).", "r²SCAN+rVV10 force constants by finite differences in our DFT code, 2 runs (47 atoms): 1,340 to 1,620 s each on 16 vCPUs (AMD EPYC)."]}